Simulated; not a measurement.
{"formula": "Mg6ZrO8", "space_group": "Fm-3m", "property": "Seebeck coefficient against doping and temperature", "of": {"carriers": "electrons"}, "method": {"name": "Boltzmann equation at a constant relaxation time, on HSE06's bands with spin–orbit coupling, as our own script fitted them to its levels and r²SCAN's", "program": "The DFT code and BoltzTraP2 26.3.1", "known_error": "In our only tests with gaps over 1 eV in r²SCAN, on three oxides and TiCoSb, whose gaps reach 2.2 eV, it fell short of all 14 measured coefficients, typically by a third."}, "notes": ["BoltzTraP2 interpolated the bands from 67 k-points that symmetry leaves distinct, and misses further points near the edges by about 1 meV.", "Each mass is that of one parabolic band with as many electrons and the same conductivity or Seebeck coefficient.", "While one sign of carrier conducts, the coefficient depends on how the relaxation time changes with energy, and not on its length. The second set of values has scattering in proportion to the density of states, which in doped crystals missed measurements by more, nearly always falling short, and sometimes had the wrong sign.", "Doping only moves the Fermi level in the static crystal's bands, which is crude at 10²¹ per cm³. Phonon drag and polarons are left out, and whether the crystal can be so doped or so heated isn't calculated.", "The remaining notes are on the crystal's structure and ground state.", "The gap in r²SCAN is typically 20 to 30% too narrow, by our tests."], "caution": "Some of these results are doubtful; see the notes after them.", "values": {"net_doping_per_cm3": [1e+18, 1e+19, 1e+20, 1e+21], "seebeck_coefficient_microvolt_per_K": {"300 K": [-368, -176, -82, null], "600 K": [-468, -275, -121, null], "900 K": [-528, -332, -149, null]}, "seebeck_coefficient_with_scattering_by_density_of_states_microvolt_per_K": {"300 K": [-326, -140, -94, null], "600 K": [-425, -237, -123, null], "900 K": [-495, -303, -135, null]}, "conductivity_over_relaxation_time_1e18_per_ohm_m_s": {"300 K": [0.075, 0.76, 7.4, null], "600 K": [0.076, 0.76, 8.7, null], "900 K": [0.079, 0.8, 8.7, null]}, "fermi_level_above_the_conduction_band_bottom_eV": {"300 K": [-0.04, 0.03, 0.19, null], "600 K": [-0.15, -0.02, 0.19, null], "900 K": [-0.27, -0.08, 0.17, null]}, "conductivity_mass_in_electron_masses": {"300 K": [0.37, 0.37, 0.38, null], "600 K": [0.37, 0.37, 0.32, null], "900 K": [0.36, 0.35, 0.32, null]}, "seebeck_mass_in_electron_masses": {"300 K": [0.38, 0.36, 0.62, null], "600 K": [0.41, 0.42, 0.49, null], "900 K": [0.43, 0.44, 0.44, null]}, "highest_power_factor_over_relaxation_time_1e10_W_per_m_K2_s": {"300 K": 5.4, "600 K": 13, "900 K": 19}, "doping_at_that_power_factor_per_cm3": {"300 K": 1e+20, "600 K": 1e+20, "900 K": 1e+20}, "seebeck_coefficient_at_that_power_factor_microvolt_per_K": {"300 K": -76, "600 K": -118, "900 K": -149}, "with_a_coefficient_of_at_least_100_microvolt_per_K": {"highest_power_factor_over_relaxation_time_1e10_W_per_m_K2_s": {"300 K": 2.4}, "doping_at_that_power_factor_per_cm3": {"300 K": 1e+19}, "seebeck_coefficient_at_that_power_factor_microvolt_per_K": {"300 K": -152}}, "gap_of_these_bands_eV": 6.2}, "structure": {"cell": {"a": 8.577}, "sites": [["Mg", "24d", 0, 0.25, 0.25], ["Zr", "4a", 0, 0, 0], ["O", "8c", 0.25, 0.25, 0.25], ["O", "24e", 0.2404, 0, 0]], "relaxed_in": "r²SCAN", "starting_structure": "a guess, made by putting other elements into a structure that a learned potential had relaxed, and scaling its cell"}, "ground_state": {"method": "r²SCAN", "program": "dft", "energy_above_hull_meV_per_atom": 139, "magnetic_order": "none"}, "notes_on_the_results": {"notes": ["The bands are r²SCAN's, corrected by a fit to HSE06's own levels at 58 k-points. Near the edges the fit misses a point that is left out of it by about 22 meV, on average.", "The bands have a gap of 6.20 eV, against a gap of 5.30 eV in r²SCAN with spin–orbit coupling.", "Within 0.3 eV of their bottom, the conduction bands have minima at Γ (one valley).", "A null Seebeck coefficient at one doping is where the Fermi level would lie over 0.5 eV beyond the gap, which wasn't calculated.", "The highest power factor is sought among the dopings of 10¹⁷ to 10²¹ per cm³ that give the coefficient the carriers' own sign, and leave the Fermi level within 0.5 eV of the gap. At 300 K its coefficient is under 100 μV/K in size, so the carriers' own conduction of heat would leave a poor thermoelectric."]}, "run_times": {"this_property": ["r²SCAN+SOC single point with band energies, 3 runs (15 atoms, 4×4×4 k-mesh): from 8 s (bands at 16 k-points) to 18 s (bands at 73 k-points) on 16 vCPUs (AMD EPYC), summing to 34 s.", "r²SCAN+SOC single point with band energies, 2 runs (15 atoms, 4×4×4 k-mesh, bands at 4 k-points): 11 to 15 s each on 4 vCPUs (AMD EPYC).", "Gaussian-process model of a hybrid's correction to the bands, 5 runs: 1 to 2 s each on 4 vCPUs (AMD EPYC), summing to 9 s.", "HSE06+SOC single point with band energies, 4 runs (15 atoms, 3×3×3 k-mesh, light settings): from 49 s (bands at 12 k-points) to 69 s (bands at 18 k-points) on 16 vCPUs (AMD EPYC), summing to 3.8 min.", "BoltzTraP2, band interpolation and Boltzmann transport (15 atoms, 16 bands, 67 irreducible k-points): 6 s on 4 vCPUs (AMD EPYC).", "BoltzTraP2, band interpolation and search for valleys (15 atoms, 16 bands, 67 irreducible k-points): 3 s on 4 vCPUs (AMD EPYC).", "Together these used 73 vCPU-minutes."]}}